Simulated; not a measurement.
{"what": "Decomposition of MoOI4 in the gas", "formula": "MoOI4", "about": "The first step by which one uncharged molecule falls into two, in the gas, which competes with atomic layer deposition. Routes of several steps, chains of radicals, reactions between molecules and those on surfaces weren't searched, and any of them can be far faster. The molecule is a precursor, a co-reactant or a possible by-product of a cycle that deposits a conductor, and may never have been made. Formulas show which atoms are joined, and no multiple bonds.", "method": {"program": "The DFT code, in Gaussian basis sets, with all electrons and scalar relativity (X2C), but for the values that are marked as in plane waves.", "search": "The learned potential OrbMol-v2 searched each species' shapes, conformers and spins. It also ranked the breaking of every bond outside a ring, and the usual eliminations, in which an atom or group moves through a ring of up to six to another that then leaves. It sought the saddles of up to six with low products. DFT followed the loss of each ligand from a metal, and what the potential found likeliest of the rest. Retro-ene steps, those that break two bonds of a ring, and most within one alkyl group weren't searched.", "structures": "The lowest few forms of each low spin, and the saddles, were relaxed in PBE0-D3(BJ), which also gave the harmonic vibrations. That used x2c-TZVPPall on C and H, and the energies' basis on other atoms.", "energies": "Single points on those structures, each with a search for lower electronic states, in x2c-TZVPPall (quadruple zeta from K on) with added diffuse functions, and with no counterpoise correction. Open shells are unrestricted, and so is a singlet where that lowers it. Each species has the spin that is lowest in ωB97M-V, which is the main method, and a saddle has the molecule's. ωB97M(2) is a double hybrid, which can fail badly for a partly filled d shell.", "plane_waves": "Four functionals that are used on metals' surfaces are shown for comparison, and enter no rate. They are PAW single points on the same structures and spins, with 10 Å or more between periodic images, and cutoffs centred on 510 or 570 eV. RPBE has no dispersion, and optB88-vdW is close kin to rev-vdW-DF2, so their agreement shows little.", "thermal_terms": "An ideal gas of rigid rotors with unscaled harmonic vibrations, in one conformer. The entropy of modes under about 100 cm⁻¹ is damped by Grimme's formula. All the methods share these terms, and the spin–orbit shift.", "charges_and_bond_orders": "Intrinsic charges come from the DFT code's own form of intrinsic atomic orbitals, and bond orders are Wiberg–Mayer indices in similar orbitals.", "rates": "A channel with a saddle has transition-state theory's rate, with no tunnelling. One without is a rough ceiling, as no path was calculated: the equilibrium constant, times the rate at which its products would rejoin at every collision of hard spheres 5 Å across. That ceiling and kT/h cap every channel. A barrier to rejoining, a change of spin or the need to line up can make the real rate lower by powers of ten. Each is then slowed to 100 Pa of N2 by Lindemann and Hinshelwood's formula, with strong collisions and harmonic states. They're forward rates alone, and an error of 10 kJ/mol changes one 8-fold at 300 °C. The shared entropies' error can be tenfold too, and isn't in the spread."}, "check_against_measurements": "On 30 measured transition metals' bond enthalpies (nearly all to F, Cl or methyl, and none of them to Zr or Hf), ωB97M-V is off by a mean of 18 kJ/mol (4.8%), and passes the marks that were set beforehand. Those had too few cases like this molecule's fastest channel to check it. Against 5 measured rates of silanes' and aluminium alkyls' eliminations at high pressure, the rates were off by a mean factor of 18.1 in ωB97M-V, 19.8 in PBE0-D3(BJ) and 86.0 in r²SCAN-D4. As free-energy barriers, in ωB97M-V, 8 differences between them of over 0.2 eV (0.68 on average) were 29% off, and 100% had the right sign. So ωB97M-V missed our pass mark (tenfold, with differences under 50% off and 85% right in sign). No transition metal's rate was checked, nor the slowing at low pressure.", "searched": {"starts_of_the_molecule": 20, "channels_ranked_by_the_learned_potential": 3, "saddles_sought": 0, "saddles_that_it_found": 0}, "doubts": ["Some of these results are doubtful; see the notes after them."], "channels": [{"reaction": "MoOI4 → MoOI3 + I", "how": "a ligand leaves the metal", "products_less_the_molecule": {"enthalpy_at_298_K_kJ_per_mol": {"ωB97M-V": 55.7, "PBE0-D3(BJ)": 87.0, "r²SCAN-D4": 87.6, "ωB97M(2)": 64.1}, "agreement": "They agree on its sign, and span 32 kJ/mol, or 57% of ωB97M-V's.", "the_same_in_plane_waves": {"rev-vdW-DF2": 107.7, "r²SCAN+rVV10": 94.2, "optB88-vdW": 105.7, "RPBE": 70.1}, "spin–orbit_shift_within_those_kJ_per_mol (self-consistent two-component PBE0's)": -26.6, "PBE0-D3(BJ)_entropy_at_298_K_and_1_bar_J_per_mol_K": 138}, "ceiling_on_the_forward_rate_at_300_°C": {"log10_per_s_in_100_Pa_of_N2": {"ωB97M-V": 6.2, "PBE0-D3(BJ)": 5.0, "r²SCAN-D4": 4.9, "ωB97M(2)": 5.9}, "in_ωB97M-V": {"at_high_pressure": {"log10_per_s": 11.9, "Arrhenius_energy_kJ_per_mol": 56, "log10_of_the_prefactor_per_s": 17.0}, "log10_of_the_share_of_10_Pa_of_this_reactant_that_this_step_alone_would_split_at_equilibrium": 0.0}}}, {"reaction": "MoOI4 → MoI4 + O", "how": "a ligand leaves the metal", "products_less_the_molecule": {"enthalpy_at_298_K_kJ_per_mol": {"ωB97M-V": 440.5, "PBE0-D3(BJ)": 443.7, "r²SCAN-D4": 472.0, "ωB97M(2)": 461.4}, "agreement": "They agree on its sign, and span 31 kJ/mol, or 7% of ωB97M-V's.", "the_same_in_plane_waves": {"rev-vdW-DF2": 536.8, "r²SCAN+rVV10": 477.9, "optB88-vdW": 525.0, "RPBE": 487.0}, "spin–orbit_shift_within_those_kJ_per_mol (self-consistent two-component PBE0's)": 4.6, "PBE0-D3(BJ)_entropy_at_298_K_and_1_bar_J_per_mol_K": 125}, "ceiling_on_the_forward_rate_at_300_°C": {"log10_per_s_in_100_Pa_of_N2": {"ωB97M-V": -23.7, "PBE0-D3(BJ)": -24.0, "r²SCAN-D4": -26.5, "ωB97M(2)": -25.6}, "in_ωB97M-V": {"at_high_pressure": {"log10_per_s": -23.7, "Arrhenius_energy_kJ_per_mol": 439, "log10_of_the_prefactor_per_s": 16.3}, "log10_of_the_share_of_10_Pa_of_this_reactant_that_this_step_alone_would_split_at_equilibrium": -14.8}}}], "these_channels_together": {"conditions": "10 Pa of the vapour in 100 Pa of N2. In ωB97M-V at 300 °C the fastest is MoOI4 → MoOI3 + I, which has only a ceiling. It's for single molecules, with no oligomer counted.", "fastest_of_them_at_300_°C": "the same in every method", "log10_of_the_ceiling_on_the_forward_rate_per_s": {"100 °C": {"ωB97M-V": 4.9, "PBE0-D3(BJ)": 2.2, "r²SCAN-D4": 2.1, "ωB97M(2)": 4.2}, "200 °C": {"ωB97M-V": 5.8, "PBE0-D3(BJ)": 4.0, "r²SCAN-D4": 3.9, "ωB97M(2)": 5.3}, "300 °C": {"ωB97M-V": 6.2, "PBE0-D3(BJ)": 5.0, "r²SCAN-D4": 4.9, "ωB97M(2)": 5.9}, "400 °C": {"ωB97M-V": 6.4, "PBE0-D3(BJ)": 5.6, "r²SCAN-D4": 5.5, "ωB97M(2)": 6.2}}, "spread_across_methods_in_powers_of_ten": {"100 °C": 2.8, "200 °C": 1.8, "300 °C": 1.3, "400 °C": 0.9}, "°C_at_which_the_ceiling_on_the_forward_rate_reaches_0.01_per_s": {"ωB97M-V": "under 25", "PBE0-D3(BJ)": "under 25", "r²SCAN-D4": "under 25", "ωB97M(2)": "under 25"}, "°C_at_which_MoOI4 → MoOI3 + I_alone_would_split_1%_of_10_Pa_of_its_reactant_at_equilibrium": {"ωB97M-V": "under 25", "PBE0-D3(BJ)": 25, "r²SCAN-D4": 30, "ωB97M(2)": "under 25"}}, "species": [{"species": "MoOI4", "spin_in_ωB97M-V": "broken-symmetry singlet", "in_PBE0-D3(BJ)": {"ligands": [{"ligand": "I", "count": 1, "distances_Å": {"Mo–I": [2.63]}, "summed_bond_order": 0.94, "intrinsic_charge_e": -0.25}, {"ligand": "I", "count": 2, "distances_Å": {"Mo–I": [2.682]}, "summed_bond_order": 0.73, "intrinsic_charge_e": -0.15}, {"ligand": "I", "count": 1, "distances_Å": {"Mo–I": [2.752]}, "summed_bond_order": 0.64, "intrinsic_charge_e": -0.09}, {"ligand": "O", "count": 1, "distances_Å": {"Mo–O": [1.632]}, "summed_bond_order": 2.08, "intrinsic_charge_e": -0.35}], "centre's_charge_e": {"intrinsic": 0.99, "Bader": 1.74}, "dipole_moment_D": 1.36, "highest_filled_level_eV": -7.08, "orbital_gap_eV": 1.82, "zero_point_energy_kJ_per_mol": 15.4, "entropy_at_298_K_J_per_mol_K": 465, "atoms_Å": "Mo 0.000 0.000 0.000; I -0.552 1.477 -2.105; I -2.133 0.803 1.414; I -0.902 -2.292 1.228; I 1.129 -1.989 -1.401; O 1.258 0.654 0.809"}}, {"species": "MoOI3", "spin_in_ωB97M-V": "doublet", "spins_relaxed_in_DFT": ["doublet"], "in_PBE0-D3(BJ)": {"ligands": [{"ligand": "I", "count": 3, "distances_Å": {"Mo–I": [2.593]}, "summed_bond_order": 0.99, "intrinsic_charge_e": -0.23}, {"ligand": "O", "count": 1, "distances_Å": {"Mo–O": [1.641]}, "summed_bond_order": 2.02, "intrinsic_charge_e": -0.39}], "centre's_charge_e": {"intrinsic": 1.03, "Bader": 1.73}, "atoms_Å": "Mo 0.000 0.000 0.000; I 0.936 -2.214 -0.972; I -2.473 0.533 -0.570; I -0.066 -0.457 2.555; O 1.014 1.280 -0.155"}}, {"species": "I", "spin_in_ωB97M-V": "doublet"}, {"species": "MoI4", "spin_in_ωB97M-V": "triplet", "spins_relaxed_in_DFT": ["singlet", "triplet"], "other_low_spins'_electronic_energies_over_it_kJ_per_mol": {"broken-symmetry singlet": {"ωB97M-V": 30.4, "PBE0-D3(BJ)": 32.7, "r²SCAN-D4": 37.2, "ωB97M(2)": 27.2}}, "in_PBE0-D3(BJ)": {"ligands": [{"ligand": "I", "count": 4, "distances_Å": {"Mo–I": [2.566]}, "summed_bond_order": 1.1, "intrinsic_charge_e": -0.17}], "centre's_charge_e": {"intrinsic": 0.68, "Bader": 1.24}, "atoms_Å": "Mo 0.000 0.000 0.000; I 2.531 0.272 -0.324; I -0.453 -1.237 2.202; I -0.971 -1.350 -1.955; I -1.105 2.315 0.073"}}, {"species": "O", "spin_in_ωB97M-V": "triplet", "other_low_spins'_electronic_energies_over_it_kJ_per_mol": {"broken-symmetry singlet": {"ωB97M-V": 85.8, "PBE0-D3(BJ)": 72.3, "r²SCAN-D4": 61.5, "ωB97M(2)": 87.5}}}], "relaxed_again_in_plane_waves": {"method": "From the same search, relaxed in rev-vdW-DF2 with the spin held, and with vibrations by finite differences. Its entropy is harmonic, at 1 bar, with softer modes raised to 50 cm⁻¹.", "species": [{"species": "MoOI4", "in_rev-vdW-DF2": {"spin": "singlet", "entropy_at_298_K_J_per_mol_K": 470, "wavenumbers_cm⁻¹_(imaginary_as_negative)": "15 54 54 94 97 112 176 184 184 238 238 998"}}]}, "notes_on_the_results": {"doubts": ["CCSD(T)'s energy of MoOI4 → MoOI3 + I isn't given, as its restricted orbitals can't hold opposed spins.", "CCSD(T)'s energy of MoOI4 → MoI4 + O isn't given, as its restricted orbitals can't hold opposed spins.", "In ωB97M-V, MoOI4 is a mixture of spins (⟨S²⟩ is 0.94, against 0.00 for a pure singlet), and its energy isn't corrected for that."]}, "run_times": ["search over shapes, conformers and spins, with the learned potential OrbMol-v2, 4 runs (5 to 6 atoms): 21 to 29 s each on 4 vCPUs (AMD EPYC, Intel Xeon).", "rev-vdW-DF2 relaxations and vibrations in plane waves, in the DFT code (6 atoms): 1,745 s on 8 vCPUs (AMD EPYC).", "single points in four functionals in plane waves, in the DFT code, 8 runs (1 to 6 atoms): 57 to 625 s each on 8 vCPUs (AMD EPYC, Intel Xeon).", "PBE0-D3(BJ) relaxations and vibrations, in the DFT code, 4 runs (5 to 6 atoms): 1,848 to 10,218 s each on 8 vCPUs (AMD EPYC).", "single points in four functionals, with PBE0's charges and bond orders, in the DFT code, 4 runs (5 to 6 atoms): 160 to 627 s each on 8 vCPUs (AMD EPYC).", "survey of the ways to fall apart, with the learned potential OrbMol-v2 (6 atoms): 34 s on 4 vCPUs (AMD EPYC).", "PBE0 single points without and with spin–orbit coupling, in the DFT code (6 atoms): 151 s on 8 vCPUs (AMD EPYC).", "CCSD(T) in a triple-zeta basis, and MP2 in a quadruple-zeta one, in the DFT code, 2 runs (5 to 6 atoms): 545 to 1,545 s each on 16 vCPUs (AMD EPYC).", "PBE0 single points without and with spin–orbit coupling, in the DFT code, 4 runs (1 to 5 atoms): 5 to 253 s each on 4 vCPUs (AMD EPYC).", "PBE0-D3(BJ) relaxations and vibrations, in the DFT code, 2 runs (1 atoms): 7 to 8 s each on 4 vCPUs (AMD EPYC).", "single points in four functionals, with PBE0's charges and bond orders, in the DFT code, 3 runs (1 atoms): 4 to 8 s each on 4 vCPUs (AMD EPYC).", "CCSD(T) in a triple-zeta basis, and MP2 in a quadruple-zeta one, in the DFT code, 2 runs (1 atoms): 3 to 5 s each on 4 vCPUs (AMD EPYC).", "CCSD(T) in a triple-zeta basis, and MP2 in a quadruple-zeta one, in the DFT code, in which at least one calculation stopped for want of memory (5 atoms): 642 s on 16 vCPUs (AMD EPYC).", "CCSD(T) in a triple-zeta basis, and MP2 in a quadruple-zeta one, in the DFT code (5 atoms): 1,293 s on 32 vCPUs (AMD EPYC)."]}